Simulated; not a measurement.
{"formula": "Ca2PtCu2", "space_group": "Immm", "property": "orbital make-up of the electronic states", "method": {"name": "r²SCAN, with Löwdin's projections of the states", "program": "our DFT code", "known_error": "In our tests on 61 crystals, our DFT code and VASP agreed within 0.05 eV on a centre and 1 point on a share nine times in ten, but another choice of orbitals often changes a share by 10 to 60% of itself, and typically moves a centre by 0.1 eV, or by 0.3 for an early metal's d and 0.7 for a metal's p."}, "notes": ["Our DFT code projects the states on free atoms' orbitals, made orthogonal by Löwdin's method, and our own script averages over energy, so counts and shares are approximate.", "A shell's centre is the mean energy of the middle 80% of its filled states, over all its element's atoms, and its marks are the means around their 10% and 90% points. Its count includes its share of the bonds, so a formally empty shell has one too.", "Energies are from the Fermi level, and states are counted down to −12 eV. A shell may have gaps between its marks, so its centre is a mean and needn't be a level. Weight in a distant band can pull a mark far out, and the centre too.", "Densities of states are of both spins, and are converged to about 5%, except beside narrow peaks and in dips. Those at the Fermi level are averaged over about 0.1 eV, so beside a steep edge they take in its tail.", "The empty d shell of Ca is projected on for the shares, and not for the counts.", "The d shell of Ca is wide enough to take in part of the neighbours' states, so its weight at the Fermi level can be too high.", "These states are calculated without spin–orbit coupling, which would split Pt 5d."], "caution": "Some of these results are doubtful; see the notes after them.", "structure": {"cell": {"a": 4.514, "b": 4.996, "c": 8.776}, "sites": [["Ca", "4i", 0, 0, 0.3076], ["Pt", "2b", 0, 0.5, 0.5], ["Cu", "4g", 0, 0.2528, 0]], "relaxed_in": "r²SCAN", "starting_structure": "a calculated one from the Alexandria database"}, "values": {"filled_shells": {"Pt 5d": {"electrons_per_atom": 9.4, "centre_eV": -3.21, "lower_mark_eV": -4.4, "upper_mark_eV": -1.8}, "Cu 3d": {"electrons_per_atom": 9.8, "centre_eV": -3.08, "lower_mark_eV": -4.1, "upper_mark_eV": -2.1}}, "states_at_the_fermi_level_per_eV_per_atom": 0.45, "mean_states_per_eV_per_atom_in_ranges_from_the_fermi_level": {"−1.5 to 0 eV": 0.4, "−0.3 to 0 eV": 0.39, "0 to 0.3 eV": 0.55, "0 to 1.5 eV": 0.54}, "shares_at_the_fermi_level_percent": {"Ca 3d": 34, "Pt 5d": 10, "Cu 3d": 8, "the rest": 49}, "states_at_the_fermi_level_per_eV_per_atom_of_its_element": {"Ca 3d": 0.39, "Pt 5d": 0.22, "Cu 3d": 0.088}}, "ground_state": {"method": "r²SCAN", "program": "our DFT code", "energy_above_hull_meV_per_atom": 48, "magnetic_order": "none"}, "notes_on_the_results": {"notes": ["Within 1.5 eV of the Fermi level the density of states, per eV and atom and averaged over about 0.1 eV, is highest (0.68) at −1.40 eV. It stays above half of that from −1.58 to −1.18 eV, which reaches beyond those 1.5 eV. Within 1.5 eV of the Fermi level it is lowest (0.26) at −1.05 eV.", "The rest of the states lies in shells that aren't named, such as most elements' outer s, or in no orbital, as between the atoms. At the Fermi level it is so large that the named shells are a poor description. Most metals' empty p shells aren't projected on, so their neighbours' counts and shares take in part of that weight."]}, "run_times": {"this_property": ["Our DFT code, r²SCAN single point with density of states, 2 runs (5 atoms, 9×9×9 k-mesh, 16×16×16 k-mesh for the density of states): 17 s each on 16 vCPUs (AMD EPYC).", "Of these, the runs added for the analysis of the shells (methods run: r²SCAN) used 4.5 vCPU-minutes.", "Of these, the runs added for the analysis of the Fermi level (methods run: r²SCAN) used 4.5 vCPU-minutes.", "A calculation may also rest on runs that weren't added for it."]}}